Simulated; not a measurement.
{"formula": "Pd", "space_group": "Im-3m", "property": "optical response and colour of a metal", "method": {"name": "r²SCAN", "program": "dft", "known_error": "In our tests on 21 metals, its reflectance near 633 nm missed the measured one by 4 percentage points in the median, but by 19 to 28 in copper, TiN and AuAl₂, and in an earlier test by 38 in VN."}, "notes": ["The spectrum is that of independent particles, without local fields or spin–orbit coupling. The free electrons' damping isn't calculated, but taken as 0.1 eV. The transitions between bands are smeared by 0.1 eV, and their lifetimes, which would smooth peaks and dips, are left out.", "A reflectance is a flat surface's at normal incidence, and the colour is that of its mirror reflection in daylight. They and ε are means over polarisations. The film is free-standing and has that mean ε, and the sunlight is AM1.5G. The sphere is far smaller than the wavelength, and a value for a range is a mean over photon energy.", "The lowest plasmon is taken as the first energy at which ε₁ rises through zero with an ε₂ under 2, or under 5 if that zero is sharp. The strongest peak of energy loss can lie far higher."], "caution": "The crystal's structure or ground state is in some doubt; see the notes after the results.", "structure": {"cell": {"a": 3.11}, "sites": [["Pd", "2a", 0, 0, 0]], "relaxed_in": "r²SCAN", "starting_structure": "a calculated one from the Open Quantum Materials Database"}, "values": {"unscreened_plasma_energy_of_free_electrons_eV": 8.28, "lowest_plasmon_eV": 7.68, "interband_onset_eV": null, "reflectance_percent": {"450 nm": 63, "550 nm": 70, "633 nm": 76, "650 nm": 77}, "permittivity_at_633_nm": {"ε1": -17, "ε2": 14}, "interband_ε2": {"0.5 eV": 32, "0.75 eV": 28, "1 eV": 30, "1.25 eV": 24, "1.5 eV": 20, "2 eV": 13, "3 eV": 9.4, "5 eV": 4.9}, "plasmonic_quality_−ε1/ε2_at_633_nm": 1.2, "colour_CIELAB": {"L*": 87, "a*": 2, "b*": 6, "C*": 7}, "sunlight_absorbed_by_an_opaque_piece_percent": 23, "daylight_through_a_10_nm_film_percent": 28, "absorption_of_a_small_sphere_in_water_um2_per_um3": {"400 to 700 nm": 18, "700 to 1350 nm": 2.6}, "mean_interband_ε2_from_800_to_2500_nm": 27}, "measured": ["Measured on Pd (Fm-3m): plasma energy 5.46 eV (Drude fit by eye to infrared optical constants).", "Measured on Pd (Fm-3m): plasma energy 5.67 eV (from infrared Drude fit, optical).", "Measured on Pd (Fm-3m): plasma energy 6.5 eV (crystalline, Drude range up to 0.16 eV, damping 0.16 eV, optical)."], "ground_state": {"method": "r²SCAN", "program": "dft", "energy_above_hull_meV_per_atom": 54, "magnetic_order": "none"}, "notes_on_the_results": {"notes": ["With the transitions between bands, the lowest plasmon lies at 7.68 eV, where the mean ε₁ rises through zero and ε₂, with the free electrons' part, is 1.7.", "The mean ε₂ of the transitions between bands is already over 1 at 0.3 eV, the lowest energy that is looked at, so no onset is given. A clear window, in which it stays under 1 just above the plasmon, is looked for only where the plasmon lies under 5 eV.", "The absorption of a small sphere of it in water has no strong, clear peak between 0.5 and 5 eV, but rises to 107 μm² per μm³ by 5 eV. The sphere's plasmon needs ε₁ near −3.5 and a small ε₂.", "The remaining notes are on the crystal's structure and ground state.", "Another structure of this formula, a measured one (COD 9008478) in space group Fm-3m, lies 54 meV per atom below the crystal."]}, "run_times": {"this_property": ["r²SCAN single point with independent-particle optics (1 atom, 16×16×16 k-mesh, 21 bands, k·p interpolation between the k-points): 14 s on 4 vCPUs (AMD EPYC)."]}}